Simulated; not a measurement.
{"formula": "ZrNi5", "space_group": "F-43m", "property": "sound speeds, the Debye temperature, and rough estimates of the thermal conductivity", "method": {"name": "Christoffel's equation for sound, starting from the crystal as relaxed in revTPSS", "program": "VASP 6.6.1", "in_general": "The elastic constants, from strained cells in the ground state's own method, give the speeds and the Debye temperature. Cahill's model gives the conductivity of a glass, and Slack's formula a rough one for the crystal, with no scattering calculated and the anharmonicity guessed from Poisson's ratio. In our test on 51 measured crystals, with r²SCAN's elastic constants, Slack's was typically off by a factor of 2.6, either way. The ground state's own program gives the stresses. Our own scripts fit the elastic constants to them, and apply the published formulas."}, "values": {"longitudinal_sound_speed_of_a_polycrystal_in_km/s": null, "shear_sound_speed_of_a_polycrystal_in_km/s": null, "Debye_mean_of_the_sound_speeds_in_km/s": null, "highest_sound_speed_in_any_direction_in_km/s": null, "lowest_sound_speed_in_any_direction_in_km/s": null, "acoustic_impedance_of_a_polycrystal_in_MRayl": null, "Debye_temperature_from_the_elastic_constants_in_K": null, "least_lattice_thermal_conductivity_at_300_K_by_Cahill's_model_in_W/(m_K)": null, "lattice_thermal_conductivity_at_300_K_by_Slack's_formula_in_W/(m_K)": null}, "structure": {"cell": {"a": 6.607}, "sites": [["Zr", "4a", 0, 0, 0], ["Ni", "4c", 0.25, 0.25, 0.25], ["Ni", "16e", 0.6239, 0.6239, 0.6239]], "relaxed_in": "revTPSS", "starting_structure": "a calculated one from the Materials Project"}, "notes_on_the_results": {"notes": ["Sound, from the elastic constants by VASP's revTPSS: not settled. A strained cell lies 4.4 meV per atom lower than it would if its stress were linear in the strain, so the stresses give no reliable elastic constants. That can happen where a strain lets an open shell's orbitals or spins settle into another state, or where the crystal is near an instability."]}, "run_times": {"this_calculation": ["The learned potential PET-OMat, finite-difference Hessian to precondition DFT's relaxation, 3 runs (6 atoms): 10 to 11 s each on 4 vCPUs (AMD EPYC), summing to 31 s.", "VASP, revTPSS relaxation in a fixed cell for the elastic constants, 2 runs (6 atoms, 15×15×15 k-mesh, spin-polarised): 48 min (4 steps) and 58 min (6 steps) on 32 vCPUs (AMD EPYC).", "VASP, revTPSS relaxation in a fixed cell for the elastic constants (6 atoms, 15×15×15 k-mesh, spin-polarised, 2 steps): 31 min on 16 vCPUs (AMD EPYC).", "Together these used 65 vCPU-hours."]}}